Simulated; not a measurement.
{"fragment": "Al(CH3)I2", "formula": "AlCH3I2", "face": "θ-CuAl₂(001)", "about": "Part of a network of reactions for the thermal atomic layer deposition of CuAl2 on itself. The slab was cut from the crystal at rev-vdW-DF2's lattice (a = 6.044, c = 4.870 Å), and is 7.1 Å thick, with its lowest 55% of atoms held and Al outermost. In rev-vdW-DF2 it had the lowest surface energy of 29 endings of 9 low-index faces that aren't polar, each in its smallest cell, at chemical potentials midway between those of the film's equilibria with its two neighbouring solids. In rev-vdW-DF2's tests of this slab with Cl, CO and an adatom, a finer k-mesh than the energies' moved an energy of adsorption by up to 0.07 eV (5.8%), a wider cell (where the site was the same) by 0.02 eV (1.8%), and more held layers by 0.10 eV (8.0%), where the percentages are of those energies' mean size. The film is taken to be this form of the crystal, though it may grow in another, or be amorphous.", "method": "Plane-wave PAW DFT. rev-vdW-DF2 made the structures and vibrations, from starts that learned potentials proposed, and r²SCAN+rVV10, optB88-vdW and RPBE are single points on those structures. optB88-vdW is close kin to rev-vdW-DF2, so their agreement shows little, and RPBE has no dispersion, so it binds large fragments too weakly. A star marks what is adsorbed. Each fragment is alone in its cell on a clean face, where a film that grows is crowded and rough. Energies are electronic, with no zero-point energy unless they say so. The slab is Al64Cu24, with its lowest 48 atoms held, in a cell of 1.46 nm² by 25 Å, with a dipole correction. Its k-mesh is 3×3 for structures and 3×3 for energies, which are extrapolated from a Gaussian smearing of 0.2 eV. Each energy had a search for lower electronic states. rev-vdW-DF2's also tested for a magnet, and the other methods have spin only where it found one. Free molecules and solids were relaxed in rev-vdW-DF2 too, in cells and meshes of their own, and each method has one cutoff for them and the slab. Atoms count as bonded within 1.22 times the sum of their covalent radii plus 0.1 Å, and hollows of different stacking aren't told apart. Wavenumbers are with the slab held still, so by the reduced mass the stretch of a bond to one of its atoms is too low, by up to about half where that atom is much the lighter.", "search": "The learned potential PET-MAD relaxed 112 starts, which were made by docking it at random sites. It then tried 64 changes to the lowest. Another learned potential relaxed 144 more starts. DFT relaxed 5 of the proposed structures.", "known_errors": ["Against 9 binding energies of H, O and small molecules on Ru, Rh and Ir, derived from measurements, the mean absolute error was 0.33 eV (29% of the mean size) in rev-vdW-DF2, 0.49 (43%) in r²SCAN+rVV10, 0.33 (29%) in optB88-vdW and 0.29 (25%) in RPBE. In rev-vdW-DF2, all of them were too strong. RPBE's error is mostly that of NH₃ and two alkanes, which it binds too weakly or not at all. In rev-vdW-DF2, 7 differences between them of over 0.2 eV (0.61 on average) were 25% off, and 100% had the right sign. So rev-vdW-DF2 missed our pass mark (0.2 eV and 25%, with differences under 50% off and 85% right in sign). Trends between faces are barely tested. No measured case had a halogen, a precursor or a large ligand, or was on Mo or a compound.", "In all 26 whole reactions that were checked against tabulated enthalpies (of metal halides, carbonyls and RuO₄), all four methods put the way from the gaseous precursor to the film too far uphill, by a mean 1.6 to 1.9 eV a molecule (47% to 57% of the mean size). Their spread doesn't show this error, and how it's shared among the steps is unknown.", "A random 75 early fragments were searched again, about three times as hard and from another seed. In rev-vdW-DF2 that found a state over 0.1 eV lower (3% of a mean formation energy) in 6 of them, by at most 0.8 eV. The larger ones among them had had about 50 to 65 starts on PET-MAD, where later ones have 112."], "first_starts_that_became_something_else_on_PET-MAD": {"Al(CH3)I* + I*": 28, "AlI2* + CH3*": 4}, "adsorption_energy_eV": {"reaction": "Al(CH3)I2(g) → Al(CH3)I2*", "rev-vdW-DF2": -1.94, "r²SCAN+rVV10": -1.91, "optB88-vdW": -2.03, "RPBE": -1.12, "range": "0.91 eV, 52% of their mean size (0.12 eV without RPBE)", "signs": "agree"}, "formation_energy_eV": {"reaction": "Al(solid) + CH4(g) + 2 HI(g) → Al(CH3)I2* + 1.5 H2(g)", "rev-vdW-DF2": -3.24, "r²SCAN+rVV10": -3.23, "optB88-vdW": -3.55, "RPBE": -2.35, "range": "1.20 eV, 39% of their mean size (0.32 eV without RPBE)", "signs": "agree"}, "desorption": {"about": "Whole, by detailed balance with an ideal gas, assuming that every collision sticks with no barrier, on 15 sites a nm². It may react sooner. The adsorbate's atoms vibrate harmonically on a rigid slab, with imaginary modes and those under 50 cm⁻¹ raised to that, which understates the entropy of what is loosely bound.", "°C": [200, 300, 400], "rev-vdW-DF2_zero_point_change_on_adsorbing_eV": 0.01, "free_energy_of_adsorption_at_10_Pa_eV": {"rev-vdW-DF2": [-0.58, -0.31, -0.04], "r²SCAN+rVV10": [-0.54, -0.27, 0.0], "optB88-vdW": [-0.67, -0.4, -0.13], "RPBE": [0.25, 0.52, 0.79]}, "log10_rate_constant_per_s": {"rev-vdW-DF2": [-2.5, 0.9, 3.3], "r²SCAN+rVV10": [-2.1, 1.2, 3.6], "optB88-vdW": [-3.5, 0.1, 2.6], "RPBE": [6.3, 8.2, 9.5], "range": [9.8, 8.1, 6.9], "range_without_RPBE": [1.4, 1.1, 1.0]}}, "in_rev-vdW-DF2": {"bonded": "Al to 1 Al; I to 1 Al (×2)", "bonds_to_the_slab_Å": {"Al1–Al(s)": [2.57], "I6–Al(s)": [2.8], "I7–Al(s)": [2.8]}, "own_bonds_Å": {"Al1–C2": 1.97, "C2–H3": 1.1, "C2–H4": 1.1, "C2–H5": 1.1, "Al1–I6": 2.75, "Al1–I7": 2.75}, "bader_charge_e": "not given, as its basins were doubtful", "work_function_eV": {"clean": 4.06, "with_it": 4.31}, "largest_move_of_a_slab_atom_Å": 0.42, "wavenumbers_cm-1": "22 33 38 56 75 79 94 103 127 166 205 242 612 642 648 1169 1396 1398 2930 3007 3016", "poses_and_their_eV_above_it_on_the_structures_mesh": [["Al to 1 Al; I to 1 Al (×2)", 0.0], ["Al to 1 Al; I to 1 Al (×2)", 0.03], ["Al to 1 Al; I to 1 Al (×2)", 0.14], ["Al to 4 Al and 1 Cu; I to 1 Al (×2)", 0.37]], "structure_Å": "Al1 0.00 0.00 2.78; C2 -0.83 0.73 4.40; H3 -1.90 0.45 4.45; H4 -0.35 0.35 5.32; H5 -0.77 1.82 4.40; I6 0.01 -2.74 3.01; I7 2.69 0.50 2.97; Al(s) -0.60 0.06 0.28; Al(s) 0.29 -3.10 0.24; Al(s) 2.35 0.87 0.22"}, "run_times": ["a search for a fragment's poses with the learned potential PET-MAD (95 atoms): 496 s on 16 vCPUs (AMD EPYC).", "relaxations with a learned potential, and not DFT (95 atoms): 22 s on one shared H100.", "rev-vdW-DF2 relaxation of a slab, 6 runs (88 to 95 atoms): 45 to 234 s each on 16 vCPUs (AMD EPYC).", "rev-vdW-DF2 single point on a slab, with a search for lower electronic states, 3 runs (88 to 95 atoms): 29 to 316 s each on 16 vCPUs (AMD EPYC).", "r²SCAN+rVV10 single point on a slab, with a search for lower electronic states, 2 runs (88 to 95 atoms): 112 to 158 s each on 16 vCPUs (AMD EPYC).", "optB88-vdW single point on a slab, with a search for lower electronic states, 2 runs (88 to 95 atoms): 32 to 78 s each on 16 vCPUs (AMD EPYC).", "RPBE single point on a slab, with a search for lower electronic states, 2 runs (88 to 95 atoms): 34 to 42 s each on 16 vCPUs (AMD EPYC).", "rev-vdW-DF2 force constants of an adsorbate by finite differences in the DFT code, 2 runs (95 atoms): 575 to 731 s each on 16 vCPUs (AMD EPYC)."]}